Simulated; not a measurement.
{"formula": "Cr3P", "space_group": "I-4", "property": "magnetic moments under pressure", "method": {"name": "r²SCAN, from cells of slightly less and more volume with the shape and atoms relaxed, at 0 K", "program": "dft", "known_error": "In our tests of r²SCAN on three strongly magnetic metals, the net moment's fall with pressure was within 12% of the measured one in two of them, but three times too small in YFe₂, and in 29 crystals whose d ln m/d ln V was 1 or more, another meta-GGA found no magnetic order in half, and typically differed by a factor of two in the rest."}, "notes": ["r²SCAN can give V, Cr or Mn moments that are too large, or that the real metal lacks, and may then make it far too soft. In one test, on ten metals in which a third or more of the atoms were of those elements and had at least 1 μB, three bulk moduli were 24 to 43% below the measured ones, and the rest within 18%.", "The remaining notes are on the crystal's structure and ground state.", "r²SCAN puts the magnetic metals Cr, Fe and Co too low in energy beside many of their compounds, so one that has been made can seem unstable, most of all where that element is among its competing phases.", "A non-collinear magnetic order, of which none was calculated, may be lower.", "r²SCAN can give a metal moments that are too large, or that the real one lacks, and can choose the wrong order.", "r²SCAN's large moments on Cr made several metals' volumes over 5% too large in our tests."], "caution": "The crystal's structure or ground state is in some doubt; see the notes after the results.", "values": {"log_moment_slope_with_log_volume": 1.7, "hydrostatic_bulk_modulus_GPa": 108}, "structure": {"cell": {"a": 9.484, "c": 4.594}, "sites": [["Cr", "8g", 0.0325, 0.1378, 0.259], ["Cr", "8g", 0.0782, 0.6071, 0.4944], ["Cr", "8g", 0.1666, 0.7157, 0.0235], ["P", "8g", 0.0482, 0.2027, 0.7572]], "relaxed_in": "r²SCAN", "starting_structure": "a calculated one from the Materials Project"}, "ground_state": {"method": "r²SCAN", "program": "dft", "energy_above_hull_meV_per_atom": 49, "magnetic_order": "antiferromagnetic"}, "notes_on_the_results": {"notes": ["With 2% less and more volume (steps of 0.02 in ln V), and the shape and atoms relaxed, in the same magnetic order, the pressure changes by +2.21 and −2.09 GPa, which is a bulk modulus of 108 GPa. Each 1% of volume changes a by 0.33% and c by 0.34%.", "The integral of the spin density's size, which is 2.03 μB per atom, changes by −3.56% when squeezed and by +3.25% when stretched, so d ln m/d ln V is 1.70.", "The remaining notes are on the crystal's structure and ground state.", "In its magnetic order, a distortion shifts atoms by up to 0.04 Å, which is averaged out in the structure that is given."]}, "run_times": {"this_property": ["r²SCAN relaxation in a fixed cell, 7 runs (16 atoms, 450 k-points, spin-polarised): from 3.1 min (2 steps) to 8.3 min (6 steps) on 16 vCPUs (AMD EPYC), summing to 44 min."]}}